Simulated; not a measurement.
{"film": "amorphous In–Ga–Zn oxide (In:Ga:Zn = 5:1:6)", "defect": "one added H", "method": "Plane-wave PAW DFT in VASP 6.6.1, with the potentials In_d, Ga_d_GW, Zn, O and H, at 450 eV, in a periodic amorphous cell of about 72 metal atoms, made self-consistent at the one k-point (¼, ¼, ¼). Each run begins with a rough one in PBEsol, which in a charged cell gives a BRMIX warning, as it starts from neutral atoms. Every run is a single point at a structure that r²SCAN relaxed in our DFT code, in a cell that a learned potential had quenched. A defect's structure is a minimum from a search about one site. It needn't be the lowest there, nor its charge the stable one. The cell has one defect for about 100 O, and a uniform background cancels any charge. Its O are matched to the perfect film's by the least movement, which also names any vacant site, and a distance from the defect is from the nearest of that site and its H. The O K edge is the absorption of X-rays by one O's 1s electron, in the dipole approximation, as the mean of three polarisations. The cell is made self-consistent, without spin, with a whole 1s electron or half of one taken from that O and from the cell, in the meta-GGA r²SCAN or LAK. With that density held, the empty levels are found at four special k-points. A line's energy is its level, plus the cost in total energy of the whole hole in the same functional, plus one constant for each method, which puts crystalline ZnO's highest peak at 537.6 eV, the median of seven published spectra, which span 1.1 eV. Lines are Gaussians, 1 eV wide at half height, and there are no vibrations or excitations of a second electron. Everything is for 528 to 548 eV. The edge is where the cross-section first reaches 0.25 Mb, the mean energy is weighted by it, and a peak is a maximum that stands out by 3% of the highest. An initial-state shift is the depth of r²SCAN's 1s level with no hole, less the mean in the perfect cell. For that, the levels of the half of the atoms that lie furthest from the defect are aligned with the perfect cell's. The O is the hydroxyl's, or at a vacancy the one within 4 Å whose level the vacancy changes most, up or down. It's compared with the O at the same site of the perfect film. A film's spectrum would be the mean over all its O. The initial-state shifts aren't corrected for the charged defect's periodic images or background. In, Ga and Zn count as bonded to O within 2.65, 2.35 and 2.5 Å, and to H within 2.45, 2.2 and 2.25, and H to O within 1.3.", "film's_making": "The film is modelled by 7 cubic, periodic and stoichiometric cells of 162 atoms, with no surface and no hydrogen of their own. A learned potential cooled each from a melt, at 10 K/ps from 1,900 to 700 K, at no pressure. 1 more of this film's cells was dropped for beginning to crystallise. r²SCAN relaxed the cells to zero pressure, though a cube keeps a shear stress of about 1 GPa, and aged them: it put a vacancy (neutral, and +2) or a proton at each O, or a hydride beside each metal atom, relaxed, undid that and relaxed again, and kept any form that was over 0.04 eV lower with no O–O or metal–metal bond. A wider search can still find lower ones. A sputtered or ALD film isn't made so, and its structure may differ.", "known_errors": "At three sites in r²SCAN with a whole hole, a 3×3×3 mesh in place of the four k-points changed the cross-section by 1% on average, and moved the edge and peaks by at most 0.1 eV, though a faint peak can come or go. No larger cell was tried, and no second code has repeated a spectrum.", "lab_check": "Six measured peaks of crystalline β-Ga₂O₃, In₂O₃ and Mg(OH)₂ were compared with our nearest ones. On the scale that we had fixed beforehand, from the highest peaks of ZnO and MgO, r²SCAN's with a whole hole were 1.0 eV off on average, or 30% of the peaks' spacing, which misses our bar of 15%. That matched different peaks of MgO, so after seeing the spectra we set the scale here on ZnO alone. On it the miss is 0.5 eV (15%) with a whole hole in either functional, which is no fresh test. Half a hole does as well on the oxides, but gives no separate first peak in the hydroxide. The heights weren't checked, and we found no measured spectrum of a film like these or of a defect.", "series": "O K edges: added H atoms in amorphous In–Ga–Zn oxide (In:Ga:Zn = 5:1:6)", "cell": {"name": "cell 6, site 133", "atoms_with_no_defect": "In30 Ga6 Zn36 O90", "side_Å": 12.75, "film's_density_g/cm³": 6.14}, "charge": "+1", "hydrogen_is": "a hydroxyl", "atoms_within_4_Å_of_the_defect_or_described_below,_by_their_numbers_in_this_cell,_xyz_in_Å": "H 162: 0.00 0.00 0.00; O 133: 0.48 0.62 -0.57; O 161: -0.01 0.42 2.27; O 81: -0.94 -1.84 -1.16; In 9: -0.15 -0.20 -2.54; In 19: 0.15 2.32 1.30; In 20: 2.59 0.67 -0.01; Zn 71: 1.31 -1.12 2.35; Ga 32: -1.04 -2.72 0.41; O 113: -2.15 0.60 -1.92; O 73: -2.62 -0.50 1.47; O 155: -1.82 2.49 0.57; In 23: -3.02 0.87 -0.02; O 159: 0.31 -2.74 1.69; O 83: 2.18 2.09 1.45; Ga 31: -1.67 -0.04 2.95; O 108: 2.98 -0.94 1.31; O 142: 3.02 0.38 -1.99; O 119: 2.07 -3.01 -0.64; Zn 49: 0.69 -3.06 -2.01; O 127: 1.42 -1.62 -3.07; In 1: -2.93 -1.58 -2.14", "about_this_form": ["The film doesn't go back once this defect is undone, so its changes include a lasting rearrangement."], "O": "atom 133", "is": "a hydroxyl's O", "neighbours_(and_how_many_O_each_metal_has)": "In at 2.18 Å (5 O), In at 2.22 Å (6 O), In at 2.55 Å (6 O); H at 0.971 Å", "from_the_defect_Å": 0.97, "in_the_perfect_film": "In at 2.09 Å (6 O), In at 2.10 Å (6 O), In at 2.23 Å (6 O)", "moved_from_there_Å": 0.15, "initial-state_shift_in_r²SCAN_eV": 1.11, "of_which_the_change_from_the_perfect_film_eV": 1.71, "absorption_in_the_perfect_film": {"cross-section_in_Mb_at_every_0.5_eV_from_528_eV": {"r²SCAN, whole hole": "0.00 0.00 0.00 0.01 0.03 0.10 0.23 0.43 0.70 0.95 1.00 0.84 0.64 0.50 0.47 0.55 0.65 0.67 0.63 0.64 0.74 0.83 0.79 0.68 0.57 0.47 0.35 0.26 0.22 0.22 0.25 0.26 0.30 0.37 0.43 0.44 0.40 0.39 0.39 0.39 0.39", "r²SCAN, half a hole": "0.00 0.00 0.01 0.03 0.08 0.16 0.26 0.43 0.69 0.98 1.09 1.00 0.78 0.58 0.55 0.67 0.75 0.73 0.71 0.76 0.89 1.00 0.98 0.92 0.84 0.64 0.42 0.31 0.28 0.29 0.30 0.32 0.36 0.42 0.46 0.45 0.43 0.43 0.43 0.44 0.44", "LAK, whole hole": "0.00 0.00 0.00 0.01 0.03 0.10 0.23 0.42 0.69 0.93 0.98 0.85 0.66 0.52 0.49 0.54 0.63 0.64 0.61 0.61 0.70 0.78 0.76 0.66 0.56 0.46 0.35 0.26 0.22 0.22 0.24 0.27 0.30 0.37 0.43 0.43 0.40 0.38 0.38 0.38 0.37"}, "peaks_in_eV_(and_Mb)": {"r²SCAN, whole hole": "532.8 (1.01), 536.3 (0.68), 538.6 (0.83), 545.3 (0.44)", "r²SCAN, half a hole": "533.0 (1.09), 536.1 (0.75), 538.6 (1.01), 545.0 (0.46)", "LAK, whole hole": "532.8 (0.99), 536.3 (0.65), 538.6 (0.79), 545.3 (0.44)"}, "edge_eV": {"r²SCAN, whole hole": 531.07, "r²SCAN, half a hole": 530.96, "LAK, whole hole": 531.06}, "mean_energy_eV": {"r²SCAN, whole hole": 538.19, "r²SCAN, half a hole": 538.23, "LAK, whole hole": 538.17}}, "absorption_with_the_defect": {"cross-section_in_Mb_at_every_0.5_eV_from_528_eV": {"r²SCAN, whole hole": "0.00 0.00 0.00 0.00 0.00 0.00 0.00 0.00 0.01 0.05 0.16 0.41 0.78 1.17 1.37 1.42 1.19 0.81 0.60 0.55 0.64 0.76 0.74 0.67 0.63 0.64 0.72 0.74 0.66 0.56 0.45 0.37 0.30 0.28 0.30 0.34 0.38 0.39 0.37 0.36 0.37", "r²SCAN, half a hole": "0.00 0.00 0.00 0.00 0.00 0.00 0.00 0.01 0.03 0.08 0.18 0.35 0.60 0.88 1.03 1.06 0.99 0.88 0.79 0.75 0.85 0.93 0.91 0.85 0.79 0.82 0.89 0.90 0.86 0.79 0.63 0.46 0.38 0.37 0.39 0.44 0.47 0.45 0.41 0.41 0.41", "LAK, whole hole": "0.00 0.00 0.00 0.00 0.00 0.00 0.00 0.00 0.01 0.05 0.14 0.37 0.76 1.21 1.46 1.47 1.22 0.82 0.59 0.53 0.57 0.68 0.71 0.65 0.60 0.59 0.67 0.73 0.68 0.57 0.46 0.38 0.31 0.27 0.28 0.31 0.35 0.38 0.39 0.37 0.37"}, "peaks_in_eV_(and_Mb)": {"r²SCAN, whole hole": "535.4 (1.42), 538.6 (0.77), 541.3 (0.75)", "r²SCAN, half a hole": "535.4 (1.06), 538.5 (0.93), 541.2 (0.91), 546.1 (0.47)", "LAK, whole hole": "535.3 (1.49), 538.8 (0.71), 541.5 (0.73)"}, "edge_eV": {"r²SCAN, whole hole": 533.22, "r²SCAN, half a hole": 533.23, "LAK, whole hole": 533.29}, "mean_energy_eV": {"r²SCAN, whole hole": 539.06, "r²SCAN, half a hole": 539.64, "LAK, whole hole": 539.02}}, "change_from_the_perfect_film_eV": {"edge": {"r²SCAN, whole hole": 2.15, "r²SCAN, half a hole": 2.27, "LAK, whole hole": 2.23}, "mean energy": {"r²SCAN, whole hole": 0.88, "r²SCAN, half a hole": 1.41, "LAK, whole hole": 0.85}}, "run_times": ["r²SCAN ground state, with core levels and field gradients, in VASP, 2 runs (162 to 163 atoms): 634 to 676 s each on 16 vCPUs (AMD EPYC, Intel Xeon).", "r²SCAN single point with a core hole, and its absorption at that density, in VASP, 2 runs (162 to 163 atoms): 1,775 to 1,817 s each on 16 vCPUs (AMD EPYC, Intel Xeon).", "r²SCAN single point with half a core hole, and its absorption at that density, in VASP, 2 runs (162 to 163 atoms): 1,536 to 2,277 s each on 16 vCPUs (AMD EPYC).", "LAK single point with a core hole, and its absorption at that density, in VASP, 2 runs (162 to 163 atoms): 1,507 to 2,545 s each on 16 vCPUs (AMD EPYC).", "LAK ground state, with core levels and field gradients, in VASP, 2 runs (162 to 163 atoms): 693 to 741 s each on 16 vCPUs (AMD EPYC)."]}